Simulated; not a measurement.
{"formula": "Ti6In2H", "space_group": "Fm-3m", "property": "Bader charges", "method": {"name": "r²SCAN, with Bader's analysis of the density", "program": "our DFT code", "known_error": "In our tests on over 100 crystals, our DFT code's and VASP's mean charges of an element differed by 0.01 e in the median, and by about 0.3 e at most, in perchlorates, where our DFT code's match a calculation with all the electrons."}, "notes": ["A Bader charge is not an oxidation state: in a salt it's usually smaller, and in an alloy it also counts how the atoms share the space.", "Our own script averages the atoms' charges, and gives any maximum of the density on a bond between two like atoms of a non-metal or metalloid to those atoms.", "Electrons between the atoms, as in an electride, count as an atom's unless the density has a maximum there."], "caution": "The crystal's structure or ground state is in some doubt; see the notes after the results.", "structure": {"cell": {"a": 8.343}, "sites": [["Ti", "24e", 0.2491, 0, 0], ["In", "8c", 0.25, 0.25, 0.25], ["H", "4a", 0, 0, 0]], "relaxed_in": "r²SCAN", "starting_structure": "a calculated one from the Alexandria database"}, "values": {"mean_charges_e": {"Ti": 0.67, "In": -1.58, "H": -0.89}, "mean_basin_volumes_Å3": {"Ti": 14.2, "In": 26.9, "H": 6.0}}, "ground_state": {"method": "r²SCAN", "program": "our DFT code", "energy_above_hull_meV_per_atom": 6, "magnetic_order": "antiferromagnetic"}, "notes_on_the_results": {"notes": ["The remaining notes are on the crystal's structure and ground state.", "Only some starts reach its moments, and DFT often gives such a metal moments that the real one lacks, so this one's may not be real.", "In its magnetic order, a distortion strains the crystal by up to 0.6% and shifts atoms by up to 0.03 Å, which is averaged out in the structure that is given."]}, "run_times": {"this_property": ["Our DFT code, r²SCAN single point with Bader charges, 2 runs (9 atoms, 9×9×9 k-mesh, spin-polarised): 43 to 77 s each on 16 vCPUs (Intel Xeon)."]}}